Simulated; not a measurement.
{"formula": "Ca3Se2S", "space_group": "Immm", "property": "orbital make-up of the electronic states", "method": {"name": "r²SCAN+rVV10, with Löwdin's projections of the states", "program": "our DFT code", "known_error": "In our tests on 61 crystals, our DFT code and VASP agreed within 0.05 eV on a centre and 1 point on a share nine times in ten, but another choice of orbitals often changes a share by 10 to 60% of itself, and typically moves a centre by 0.1 eV, or by 0.3 for an early metal's d and 0.7 for a metal's p."}, "notes": ["Our DFT code projects the states on free atoms' orbitals, made orthogonal by Löwdin's method, and our own script averages over energy, so counts and shares are approximate.", "A shell's centre is the mean energy of the middle 80% of its filled states, over all its element's atoms, and its marks are the means around their 10% and 90% points. Its count includes its share of the bonds, so a formally empty shell has one too.", "Energies are from the valence-band top, and states are counted down to −17 eV. A shell may have gaps between its marks, so its centre is a mean and needn't be a level. Weight in a distant band can pull a mark far out, and the centre too.", "The shares of the highest filled and the lowest empty state are means over any states that are degenerate with them. Those within 0.3 eV can differ, since a flatter band nearby can outweigh that state.", "The rest of the states lies in shells that aren't named, such as most elements' outer s, or in no orbital, as between the atoms. Most metals' empty p shells aren't projected on, so their neighbours' counts and shares take in part of that weight.", "The empty d shell of Ca is projected on for the shares, and not for the counts.", "The d shell of Ca is wide enough to take in part of the neighbours' states, so its weight in the filled states can be too high.", "These states are calculated without spin–orbit coupling, which would split Se 4p.", "The remaining notes are on the crystal's structure and ground state.", "The gap in r²SCAN+rVV10 is typically 20 to 30% too narrow, by our tests."], "structure": {"cell": {"a": 4.118, "b": 5.836, "c": 12.373}, "sites": [["Ca", "2a", 0, 0, 0], ["Ca", "4i", 0, 0, 0.3394], ["Se", "4j", 0.5, 0, 0.1677], ["S", "2d", 0.5, 0, 0.5]], "relaxed_in": "r²SCAN+rVV10", "starting_structure": "a calculated one from the Alexandria database"}, "values": {"filled_shells": {"Se 4p": {"electrons_per_atom": 5.4, "centre_eV": -1.5, "lower_mark_eV": -2.7, "upper_mark_eV": -0.7}, "S 3p": {"electrons_per_atom": 5.4, "centre_eV": -1.73, "lower_mark_eV": -2.7, "upper_mark_eV": -1.0}}, "shares_within_0.3_eV_of_the_valence_band_top_percent": {"Se 4p": 73, "S 3p": 22, "Ca 3d": 4, "the rest": 1}, "shares_within_0.3_eV_of_the_conduction_band_bottom_percent": {"Ca 3d": 92, "Se 4p": 1, "S 3p": 1, "the rest": 6}, "shares_of_the_highest_filled_state_percent": {"Se 4p": 81, "S 3p": 18, "the rest": 1}, "shares_of_the_lowest_empty_state_percent": {"Ca 3d": 94, "the rest": 6}}, "ground_state": {"method": "r²SCAN+rVV10", "program": "our DFT code", "energy_above_hull_meV_per_atom": 8, "magnetic_order": "none"}, "run_times": {"this_property": ["Our DFT code, r²SCAN+rVV10 single point with density of states, 2 runs (6 atoms, 7×7×7 k-mesh, 14×14×14 k-mesh for the density of states): 16 to 18 s each on 16 vCPUs (AMD EPYC).", "Of these, the runs added for the analysis of the shells (methods run: r²SCAN+rVV10) used 4.3 vCPU-minutes.", "Of these, the runs added for the analysis of the band edges (methods run: r²SCAN+rVV10) used 4.8 vCPU-minutes.", "A calculation may also rest on runs that weren't added for it."]}}